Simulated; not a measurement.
{"formula": "Ir3Zn", "space_group": "C2/m", "property": "electric field gradients and quadrupole couplings", "method": {"name": "r²SCAN", "program": "dft", "known_error": "These runs use's own PAW data, which differ from the ground state's."}, "notes": ["The gradients are for atoms at rest. Vzz is the tensor's principal value of largest size. A coupling is the size of eQVzz/h, for the isotope's tabulated quadrupole moment Q (Stone, IAEA, INDC(NDS)-0833, 2021). A site's number counts its element's sites in the structure's order.", "Spin–orbit coupling is left out, which can move the gradients at and beside Ir. In our tests it moved some heavy elements' by next to nothing, and Bi's in Bi₂Se₃ by over half."], "caution": "Some of these results are doubtful; see the notes after them.", "values": {"sites": {"Ir1": {"Vzz_1e21_V_per_m2": 12.6, "asymmetry": 0.24, "Vzz_axis": "at 31° to its shortest bond (to Ir)", "isotope": "191Ir", "quadrupole_coupling_size_MHz": 249, "highest_NQR_line_MHz": 126}, "Ir2": {"Vzz_1e21_V_per_m2": -4.16, "asymmetry": 0.82, "Vzz_axis": "at 69° to its shortest bond (to Zn)", "isotope": "191Ir", "quadrupole_coupling_size_MHz": 82.2, "highest_NQR_line_MHz": 45.5}, "Zn": {"Vzz_1e21_V_per_m2": 3.58, "asymmetry": 0.35, "isotope": "67Zn", "quadrupole_coupling_size_MHz": 10.6, "highest_NQR_line_MHz": 3.09}}}, "structure": {"cell": {"a": 8.931, "b": 2.736, "c": 4.662, "beta": 99.48}, "sites": [["Ir", "2a", 0, 0, 0], ["Ir", "4i", 0.2545, 0, 0.7534], ["Zn", "2d", 0, 0.5, 0.5]], "relaxed_in": "r²SCAN", "starting_structure": "a calculated one from the Alexandria database"}, "ground_state": {"method": "r²SCAN", "program": "dft", "energy_above_hull_meV_per_atom": 34, "magnetic_order": "none"}, "notes_on_the_results": {"notes": ["By Löwdin's projections in the DFT code, Ir1's d orbitals hold 8.05 electrons, and dxy + dx²−y² − (dxz + dyz)/2 − dz² is +0.37, with z along the axis of Vzz; Ir2's d orbitals hold 8.00 electrons, and dxy + dx²−y² − (dxz + dyz)/2 − dz² is +0.03, with z along the axis of Vzz. These counts move charge from anions to cations, so they compare only between sites with like neighbours, and to about 0.03 electron. A positive imbalance makes Vzz more positive, but uneven p orbitals, which aren't counted, often outweigh it.", "The gradient at Ir1 and Ir2 is less sure than the known error says.", "At Zn, a coarser mesh of k-points may change the gradient by up to a quarter, or by 0.04 × 10²¹ V/m² where it is small.", "Where the asymmetry is near 1, Vzz's sign and axis say little.", "The remaining notes are on the crystal's structure and ground state.", "The crystal lies 34 meV per atom above another structure of this formula, one from OQMD in space group Imm2."]}, "run_times": {"this_property": ["r²SCAN single point with electric field gradients (4 atoms, 19,000 k-points): 43 s on 16 vCPUs (Intel Xeon).", "r²SCAN single point with electric field gradients on a coarser k-mesh as a check (4 atoms, 7,290 k-points): 1.9 min on 4 vCPUs (Intel Xeon).", "r²SCAN single point (4 atoms, 3,960 k-points): 19 s on 16 vCPUs (Intel Xeon).", "Together these used 24 vCPU-minutes."]}}